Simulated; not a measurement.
{"series": "Knocking C off a free sheet of graphene, from atom 0", "what_changes": "the kick's angle from the normal, at one azimuth", "about": "These values are gathered from the members' own records, and the series may have further members that aren't given here. A pair of members is compared in the methods that have both. The methods disagree on it if two put it in opposite orders, each by more than any stated margin, and it's otherwise too close to tell if one is within that margin. Signs are counted likewise. A percentage is null where the mean size is within the margin. Agreement between methods doesn't show that they're right.", "quantities": [{"quantity": "the least kick that takes it off, in eV", "methods_and_checks": ["Molecular dynamics in r²SCAN in VASP, on few k-points, with each threshold found to within 3%. Where surfaces are compared, each has one site, chosen for its few bonds to the host, and beside a foreign atom if any is. It needn't be the easiest site. A group's atoms all get the same velocity, and the threshold for a recoil of just one of them could be quite different. A sample was searched again in other functionals. Three thresholds in r²SCAN were checked against electron-beam damage. A threshold's largest part is the energy to free an atom, which was checked by 24 elements' cohesive energies, without zero-point or spin–orbit terms. In r²SCAN those are a mean of 0.36 eV (6%) off, and the differences between elements 0.51 eV (25%), of which 94% have the right sign. The three thresholds meet the marks that were set beforehand, but those differences miss theirs, of 20%, so a comparison between elemental solids is rough."], "members": [{"member": "0°", "note": "Its own record lists doubts.", "r²SCAN": 20.8, "PBEsol": 21.9, "RPBE": 20.7}, {"member": "25°", "note": "Its own record lists doubts.", "r²SCAN": 21.0}, {"member": "50°", "note": "It probably has to squeeze past another atom. Its own record lists doubts.", "r²SCAN": 20.7, "PBEsol": 20.7, "RPBE": 20.6}], "agreement": {"margin": 0.3, "all methods": {"on_each_member's_sign": {"agree": 2, "disagree": 0}, "on_each_pair's_order": {"agree": 0, "disagree": 0, "too_close_to_tell": 1}}, "PBEsol against r²SCAN": {"on_each_member's_sign": {"agree": 2, "disagree": 0}, "on_each_pair's_order": {"agree": 0, "disagree": 0, "too_close_to_tell": 1}, "mean_difference": 0.55, "mean_absolute_difference_as_percent_of_the_mean_size": 2.7, "mean_absolute_difference_in_changes_between_members_as_percent_of_their_mean_size": null}, "RPBE against r²SCAN": {"on_each_member's_sign": {"agree": 2, "disagree": 0}, "on_each_pair's_order": {"agree": 0, "disagree": 0, "too_close_to_tell": 1}, "mean_difference": -0.1, "mean_absolute_difference_as_percent_of_the_mean_size": 0.5, "mean_absolute_difference_in_changes_between_members_as_percent_of_their_mean_size": null}}}, {"quantity": "the frozen removal energy, in eV", "methods_and_checks": ["In VASP, on few k-points. The energy to take the kicked atoms far away with every atom frozen, theirs and the slab's, as single points on the r²SCAN structure. The slab and the free atoms are each neutral, and each the lowest that a few starting spins led to. The other methods start from r²SCAN's electronic states, and only rVV10 has long-range dispersion. Nothing relaxes, so it's more than a desorption energy. It can't be measured."], "members": [{"member": "0°", "note": "Its own record lists doubts.", "r²SCAN": 15.37, "r²SCAN+rVV10": 15.54, "PBEsol": 16.23, "RPBE": 14.99}, {"member": "25°", "note": "Its own record lists doubts.", "r²SCAN": 15.37, "r²SCAN+rVV10": 15.54, "PBEsol": 16.23, "RPBE": 14.99}, {"member": "50°", "note": "Its own record lists doubts.", "r²SCAN": 15.37, "r²SCAN+rVV10": 15.54, "PBEsol": 16.23, "RPBE": 14.99}], "agreement": {"margin": 0.1, "all methods": {"on_each_member's_sign": {"agree": 3, "disagree": 0}, "on_each_pair's_order": {"agree": 0, "disagree": 0, "too_close_to_tell": 3}}, "r²SCAN+rVV10 against r²SCAN": {"on_each_member's_sign": {"agree": 3, "disagree": 0}, "on_each_pair's_order": {"agree": 0, "disagree": 0, "too_close_to_tell": 3}, "mean_difference": 0.17, "mean_absolute_difference_as_percent_of_the_mean_size": 1.1, "mean_absolute_difference_in_changes_between_members_as_percent_of_their_mean_size": null}, "PBEsol against r²SCAN": {"on_each_member's_sign": {"agree": 3, "disagree": 0}, "on_each_pair's_order": {"agree": 0, "disagree": 0, "too_close_to_tell": 3}, "mean_difference": 0.86, "mean_absolute_difference_as_percent_of_the_mean_size": 5.6, "mean_absolute_difference_in_changes_between_members_as_percent_of_their_mean_size": null}, "RPBE against r²SCAN": {"on_each_member's_sign": {"agree": 3, "disagree": 0}, "on_each_pair's_order": {"agree": 0, "disagree": 0, "too_close_to_tell": 3}, "mean_difference": -0.38, "mean_absolute_difference_as_percent_of_the_mean_size": 2.5, "mean_absolute_difference_in_changes_between_members_as_percent_of_their_mean_size": null}}}]}